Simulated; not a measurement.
{"step": "W(CH3)* + H* → W* + CH4*", "face": "W(110)", "about": "Part of a network of reactions for the thermal atomic layer deposition of W on itself. The slab was cut from the crystal at rev-vdW-DF2's lattice (a = 3.172 Å), and is 6.7 Å thick, with its lowest 50% of atoms held. In rev-vdW-DF2's tests of this slab with Cl, CO and an adatom, a finer k-mesh than the energies' moved an energy of adsorption by up to 0.04 eV (2.1%), a wider cell (where the site was the same) by 0.010 eV (0.5%), and more held layers by 0.02 eV (0.8%), where the percentages are of those energies' mean size.", "method": "Plane-wave PAW DFT in our DFT code. rev-vdW-DF2 made the structures and vibrations, from starts that learned potentials proposed, and r²SCAN+rVV10, optB88-vdW and RPBE are single points on those structures. optB88-vdW is close kin to rev-vdW-DF2, so their agreement shows little, and RPBE has no dispersion, so it binds large fragments too weakly. A star marks what is adsorbed. Each fragment is alone in its cell on a clean face, where a film that grows is crowded and rough. Energies are electronic, with no zero-point energy unless they say so. The slab is W64, with its lowest 32 atoms held, in a cell of 1.14 nm² by 25 Å, with a dipole correction. Its k-mesh is 3×3 for structures and 3×3 for energies, which are extrapolated from a Gaussian smearing of 0.2 eV. Each energy had a search for lower electronic states. rev-vdW-DF2's also tested for a magnet, and the other methods have spin only where it found one. Wavenumbers are with the slab held still, so by the reduced mass the stretch of a bond to one of its atoms is too low, by up to about half where that atom is much the lighter. Reactants and products are each at their lowest found, and apart, from runs that aren't among those timed here. Atoms count as bonded within 1.22 times the sum of their covalent radii plus 0.1 Å, and hollows of different stacking aren't told apart.", "search": "The learned potential PET-MAD began 18 scans and 40 guesses with the bonds half made, and refined the lowest, which it also tried at 24 other places. Another learned potential climbed from 32 copies of the lowest tops. DFT tried 2 of the lowest paths, and a lower one may exist. Moves between sites and conformers are taken to be faster than the step. One calculator jumped between all these structures, which is the likely cause of any warning on its trajectory's energy.", "known_errors": ["Against 15 barriers of small molecules on Ru, Rh, Ir and NiAl, derived from measurements (three are those of functionals that match molecular beams, one of them RPBE), the mean absolute error was 0.41 eV (46% of the mean size) in rev-vdW-DF2, 0.50 (55%) in r²SCAN+rVV10, 0.35 (39%) in optB88-vdW and 0.16 (18%) in RPBE. On average rev-vdW-DF2 put the 7 from the gas 0.56 eV (77%) too low, the 5 splittings on the surface 0.29 eV (31%) too low and the 3 recombinations 0.28 eV (22%) too high. In rev-vdW-DF2, 29 differences between them of over 0.2 eV (0.87 on average) were 58% off, and 86% had the right sign. So rev-vdW-DF2 missed our pass mark (0.2 eV and 25%, with differences under 50% off and 85% right in sign). RPBE met it. Trends between faces are barely tested. No measured case had a halogen, a precursor or a large ligand, or was on Mo or a silicide.", "In all 26 whole reactions that were checked against tabulated enthalpies (of metal halides, carbonyls and RuO₄), all four methods put the way from the gaseous precursor to the film too far uphill, by a mean 1.6 to 1.9 eV a molecule (47% to 57% of the mean size). Their spread doesn't show this error, and how it's shared among the steps is unknown.", "A random 162 steps were searched again on PET-MAD alone, about three times as hard and from another seed. In rev-vdW-DF2 its top was over 0.1 eV lower (about 14% of a typical barrier) in 24, and that much higher in 11. Only 10 of the lower ones were converged saddles that lead to the products, and those were at most 0.5 eV lower.", "As a test of the program alone, VASP made r²SCAN+rVV10 single points on the same structures for 1099 steps of smaller fragments without spin. Its barriers differed from our DFT code's by a mean 0.004 eV (0.6% of their mean size), and by at most 0.03."], "outcome": "On the lowest proposed path DFT couldn't converge this step's saddle, so the barrier is only an estimate, which may be too high or too low. The top is no stationary point: DFT relaxed it with its reacting coordinates held where PET-MAD's path was highest, and with springs on any other bond within the adsorbate that was about to part. ", "reaction_energy_eV": {"rev-vdW-DF2": 0.5, "r²SCAN+rVV10": 0.73, "optB88-vdW": 0.44, "RPBE": 0.41, "range": "0.32 eV, 62% of their mean size (0.29 eV without RPBE)", "signs": "agree"}, "in_rev-vdW-DF2": {"apart": {"W(CH3)*": "W to 4 W", "H*": "H to 3 W", "W*": "W to 4 W", "CH4*": "no bond to the slab"}, "at_the_top": {"bonds_to_the_slab_Å": {"W1–W(s)": [2.49, 2.5, 2.65, 3.08]}, "own_bonds_Å": {"W1–C2": 2.31, "C2–H3": 1.1, "C2–H4": 1.1, "C2–H5": 1.12, "W1–H6": 1.81}, "bader_charge_e": -0.07, "bader_charges_e": {"W1": 0.17, "C2": -0.29, "H3": 0.05, "H4": 0.04, "H5": 0.01, "H6": -0.05}, "work_function_eV": {"clean": 5.02, "with_it": 4.33}, "d_band_centre_of_the_bonded_atoms_when_clean_eV": 0.0, "largest_move_of_a_slab_atom_Å": 0.11, "wavenumbers_cm-1": "934i 11 68 73 131 155 178 397 448 793 949 1178 1368 1397 1732 2809 2998 3057", "structure_Å": "W1 0.00 0.00 1.89; C2 1.15 -0.69 3.76; H3 1.45 -1.69 4.08; H4 1.93 0.05 4.03; H5 0.21 -0.44 4.31; H6 1.43 -0.99 2.39; W(s) -1.16 -1.16 0.02; W(s) -2.02 1.43 0.07; W(s) 1.61 -1.14 0.11; W(s) 0.71 1.49 0.02"}}, "run_times": ["a search for a fragment's poses with the learned potential PET-MAD (69 atoms): 116 s on 16 vCPUs (AMD EPYC).", "a search for a step's saddles with the learned potential PET-MAD (70 atoms): 1,538 s on 16 vCPUs (AMD EPYC).", "rev-vdW-DF2 search for a saddle and its ends in our DFT code, with the learned potential PET-MAD choosing the steps (70 atoms): 3,905 s on 16 vCPUs (AMD EPYC).", "rev-vdW-DF2 relaxation of a slab in our DFT code (64 atoms): 78 s on 16 vCPUs (Intel Xeon).", "rev-vdW-DF2 single point on a slab in our DFT code, with a search for lower electronic states, 3 runs (64 to 70 atoms): 122 to 1,293 s each on 16 vCPUs (AMD EPYC, Intel Xeon).", "r²SCAN+rVV10 single point on a slab in our DFT code, with a search for lower electronic states, 2 runs (64 to 70 atoms): 151 to 241 s each on 16 vCPUs (AMD EPYC).", "optB88-vdW single point on a slab in our DFT code, with a search for lower electronic states, 2 runs (64 to 70 atoms): 45 to 51 s each on 16 vCPUs (AMD EPYC).", "RPBE single point on a slab in our DFT code, with a search for lower electronic states, 2 runs (64 to 70 atoms): 29 to 154 s each on 16 vCPUs (AMD EPYC, Intel Xeon).", "searches for saddles and their ends with a learned potential, and not DFT (70 atoms): 36 s on one shared H100.", "rev-vdW-DF2 force constants of an adsorbate by finite differences in our DFT code (70 atoms): 1,177 s on 16 vCPUs (AMD EPYC)."]}